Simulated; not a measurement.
{"material": "amorphous Ge₈Se₅₂Te₄₀", "nominal_atomic_percent": {"Ge": 8.0, "Se": 52.0, "Te": 40.0}, "how_its_cells_were_made": "A learned potential (a NEP) cooled 6 melts of about 100 atoms (starting temperature 1200 K) at 0.7 K/ps, under 0.3 GPa, and another, PET-MAD, annealed them. VASP, in r²SCAN+rVV10 without spin, then relaxed each glass's atoms and volume at 0 K. The melts were cooled under a load, which was chosen to bring six trial glasses near their measured densities. So fast a quench leaves more disorder than a real glass has, and the composition may really crystallise or unmix.", "cell": "Number 4 of 6. One cell's values scatter about the glass's.", "atoms_in_the_cell": {"Ge": 8, "Se": 52, "Te": 40}, "structure": {"method": "A learned potential's quench, last relaxed in r²SCAN+rVV10 by our DFT code.", "cubic_cell_side_angstrom": 14.87, "positions_angstrom": {"Ge": [[1.73, 13.02, 0.6], [2.96, 1.02, 6.23], [0.63, 5.79, 14.76], [3.14, 13.24, 3.9], [0.19, 11.51, 12.69], [7.49, 0.88, 10.16], [13.66, 4.63, 2.8], [1.92, 1.28, 9.55]], "Se": [[6.32, 14.15, 8.87], [9.46, 12.71, 7.4], [8.38, 4.93, 0.32], [4.68, 14.75, 5.0], [5.72, 4.27, 6.41], [13.95, 12.27, 8.43], [14.86, 4.88, 11.32], [0.77, 10.45, 10.61], [14.63, 2.19, 9.28], [1.36, 14.25, 6.91], [3.57, 10.99, 4.74], [0.23, 9.62, 4.99], [4.34, 10.25, 10.65], [6.25, 0.74, 12.18], [8.07, 12.17, 3.76], [0.73, 0.14, 1.47], [2.34, 1.59, 11.85], [4.67, 10.04, 14.48], [10.17, 5.26, 8.75], [3.81, 2.97, 3.29], [0.17, 6.82, 12.66], [3.24, 5.43, 11.16], [9.79, 0.41, 10.56], [0.91, 7.48, 1.47], [1.91, 2.28, 4.48], [7.97, 3.92, 5.66], [12.24, 13.14, 0.93], [7.55, 2.94, 9.0], [8.74, 0.82, 3.59], [3.92, 13.05, 1.62], [6.63, 8.36, 3.81], [3.65, 2.23, 8.15], [7.82, 1.41, 5.66], [12.06, 0.35, 6.85], [0.79, 4.7, 6.29], [11.63, 5.77, 3.29], [13.12, 13.18, 6.41], [12.95, 12.54, 12.54], [8.62, 8.71, 0.75], [4.97, 8.15, 5.47], [5.94, 1.97, 0.82], [2.04, 12.95, 13.14], [0.01, 9.78, 14.27], [11.13, 5.97, 6.71], [11.25, 6.32, 10.57], [10.21, 10.43, 1.1], [9.17, 9.49, 6.49], [2.24, 13.82, 9.06], [5.82, 11.81, 11.61], [13.71, 4.35, 0.41], [4.15, 5.78, 9.02], [2.57, 4.39, 14.57]], "Te": [[10.36, 3.5, 3.13], [0.08, 11.23, 1.54], [13.3, 8.41, 6.31], [7.84, 11.92, 9.46], [13.3, 2.2, 3.61], [13.86, 2.31, 6.58], [6.5, 6.85, 9.51], [7.03, 10.46, 13.55], [13.55, 14.59, 11.07], [12.4, 4.23, 11.59], [4.11, 6.34, 0.33], [9.15, 7.19, 5.54], [10.32, 9.84, 12.41], [11.79, 13.72, 3.35], [1.83, 10.78, 6.65], [6.86, 14.82, 2.07], [7.28, 13.18, 6.09], [9.28, 9.2, 9.92], [9.8, 7.4, 13.67], [11.2, 1.92, 13.96], [6.27, 10.68, 2.79], [2.79, 8.18, 7.93], [9.36, 13.24, 11.99], [14.74, 6.54, 7.8], [6.63, 6.39, 13.88], [7.78, 4.71, 3.0], [11.7, 9.45, 2.98], [4.05, 8.26, 12.76], [0.52, 13.78, 3.67], [0.83, 6.0, 3.7], [7.25, 4.57, 11.06], [11.83, 10.86, 9.11], [5.38, 9.35, 7.91], [10.1, 14.37, 14.74], [13.56, 9.02, 10.34], [4.47, 3.08, 11.6], [7.61, 2.43, 13.83], [10.98, 11.05, 5.1], [13.82, 1.42, 13.22], [4.4, 5.16, 4.46]]}}, "density": {"method": "The volume that VASP's r²SCAN+rVV10 gave after the learned potential's quench.", "known_error": "It was about 4% under the measured density in 32 chalcogenide glasses and films.", "g_per_cm3": 4.94}, "thermal_conductivity": {"method": "Calculated by the harmonic theory of Allen and Feldman, in r²SCAN+rVV10 without spin, by our plane-wave PAW DFT code. That relaxed the cell's atoms again at its volume, to 0.003 eV/Å, and found its force constants by perturbation theory, at 300 eV and Γ. They were interpolated to 4×4×4 wavevectors. The long-ranged forces of the Born charges are left out in this cell, where the filled and empty levels at that k-point, which may be a defect's, lie within 0.5 eV, and the levels there are smeared by 0.05 eV. A mode's diffusivity sums its couplings to the others by the heat flux, and we gave that sum's delta function a Gaussian's standard deviation of 0.31 meV, which is four spacings of the lower half of the modes. The modes have Bose–Einstein statistics, and the structure is frozen at every temperature. Anharmonicity, the long free paths of sound waves, any electrons' heat and a film's interfaces are left out.", "known_error": "It usually reads low, and it failed its check on changes. For about 35 chalcogenide glasses and films at room temperature, it gave a median of about 0.75 of the measured value, and 0.6 to 1.15 for eight in ten. Most bulk selenides read about 0.7, as did Ge₂Sb₂Te₅, the best-measured film, while one laboratory's films and two Te-rich glasses mostly read high. It followed the changes among bulk Ge–Ga–Se glasses, but among like tellurides it did worse than assuming none. Other temperatures are unchecked, and many such glasses soften or crystallise below 600 K.", "at_300_k_w_per_m_k": 0.141, "along_x_y_and_z_at_300_k_w_per_m_k": [0.121, 0.145, 0.156], "by_temperature_w_per_m_k": {"100 K": 0.133, "150 K": 0.138, "200 K": 0.139, "250 K": 0.14, "300 K": 0.141, "400 K": 0.141, "500 K": 0.142, "600 K": 0.142}}, "run_times": ["r²SCAN+rVV10 relaxation, perturbation theory and Allen–Feldman sums in our DFT code (100 atoms): 2,716 s on 16 vCPUs (AMD EPYC)."]}